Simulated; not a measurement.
{"formula": "Ba3Lu4O9", "space_group": "R32", "property": "Bader charges", "method": {"name": "r²SCAN, with Bader's analysis of the density", "program": "our DFT code", "known_error": "In our tests on over 100 crystals, our DFT code's and VASP's mean charges of an element differed by 0.01 e in the median, and by about 0.3 e at most, in perchlorates, where our DFT code's match a calculation with all the electrons."}, "notes": ["A Bader charge is not an oxidation state: in a salt it's usually smaller, and in an alloy it also counts how the atoms share the space.", "Our own script averages the atoms' charges, and gives any maximum of the density on a bond between two like atoms of a non-metal or metalloid to those atoms.", "The remaining notes are on the crystal's structure and ground state.", "The gap in r²SCAN is typically 20 to 30% too narrow, by our tests."], "structure": {"cell": {"a": 6, "c": 24.89}, "sites": [["Ba", "3a", 0, 0, 0], ["Ba", "6c", 0, 0, 0.4183], ["Lu", "6c", 0, 0, 0.157], ["Lu", "6c", 0, 0, 0.2819], ["O", "9d", 0.5498, 0, 0], ["O", "18f", 0.0122, 0.4611, 0.4436]], "relaxed_in": "r²SCAN", "starting_structure": "a calculated one from the Open Quantum Materials Database"}, "values": {"mean_charges_e": {"Ba": 1.53, "Lu": 2.13, "O": -1.46}, "mean_basin_volumes_Å3": {"Ba": 24.9, "Lu": 12.1, "O": 15.1}}, "ground_state": {"method": "r²SCAN", "program": "our DFT code", "energy_above_hull_meV_per_atom": 8, "magnetic_order": "none"}, "notes_on_the_results": {"notes": ["The remaining notes are on the crystal's structure and ground state.", "The crystal lies 8 meV per atom above another structure of this formula, one from the Materials Project in space group R3."]}, "run_times": {"this_property": ["Our DFT code, r²SCAN single point with Bader charges (16 atoms, 196 k-points): 43 s on 4 vCPUs (AMD EPYC)."]}}